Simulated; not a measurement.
{"material": "amorphous SiO₂/largely crystalline HfO₂ with an oxide layer of Po, at 10.9×10¹⁴ cations/cm²", "family": "thinner and thicker dipole layers between amorphous silica and largely crystalline hafnia", "design": {"dopant": "Po", "codopant": null, "share": 50, "cations": 12}, "added_cations_1e14_per_cm2": {"Po": 10.88}, "method": "Learned potentials made this structure. NEP89 quenched the two films, and PET-MAD relaxed them, and then, with every mass set to 25 u, melted the middle of the stack at 5000 K, held it at 3200 K for 4.5 ps, cooled it to 1400 K in 9 ps and then to 100 K, and relaxed it. r²SCAN at 500 eV (PAW, Γ point, dipole correction) then relaxed it for up to 12 steps, towards 0.12 eV/Å. Atoms tagged 0 stayed where the potentials put them, and those tagged 2 moved as one body. The undoped stacks' and crystalline oxides' values were calculated beforehand in the DFT code, with the same PAW files. A threshold shift is the vacuum step of a blank, which is the same stack with a layer of HfO₂, less this stack's. The blank's layer has as many cations as this one. What HSE06 adds to the blank is taken from a blank with eight. No cell was tested for whether bonds still join the silica to the hafnia.", "check_against_measurements": "At this dose the method failed its check. With La, Al and Y, mean shifts from the blank were 0.37 V off, where predicting no shift gives 0.29, though the three came out in the measured order. From the stack with no layer, which wasn't the check's zero, they were 0.20 V off. The measured values were interpolated or scaled from other doses, and the other elements and quantities are unchecked at this one. No measured shift was compared for Po.", "limits": "There is no silicon channel, gate metal or fixed charge, and the layer was put at the interface by hand. The potentials have no explicit long-range electrostatics. PET-MAD's energies favour large dipoles more than r²SCAN's do, so it probably exaggerates differences between layers. The slab's free faces can set its gap. The melt's height is fixed by an assumed volume for each oxide, which the added thickness mostly repeats.", "note": "This is one small glass. Its step scatters from glass to glass by 0.6 to 1.2 V, depending on the layer, so only the mean of many is a prediction. A state's shares are as the DFT code divides it among the atoms, and another division would give other shares.", "zero_of_the_shifts": "The blank only adds HfO₂ to HfO₂, which should shift nothing, yet its vacuum step lies 0.41 ± 0.05 V from that of the stack with no layer, for an unknown cause. So the zero of these shifts is unsure by about that much, and those from the blank were mostly more negative than the measured ones.", "threshold_shift_of_all_cells_V": {"mean": -0.994, "standard_error": 0.062, "cells": 125, "mean_from_the_stack_with_no_layer": -0.578}, "r2SCAN": {"vacuum_step_hafnia_less_silica_eV": 0.031, "slab_gap_eV": 2.375, "highest_filled_state_shares": {"O": 0.93, "Si": 0.0, "Hf": 0.06, "Po": 0.01}, "lowest_empty_state_shares": {"O": 0.48, "Si": 0.03, "Hf": 0.01, "Po": 0.49}, "threshold_shift_V": -1.914, "largest_force_left_eV_per_angstrom": 0.112, "dopants": {"Po": {"effective_coordination_number": 3.94, "oxygen_bond_angstrom": 2.119, "share_of_its_oxygens_on_Si": 0.23, "share_of_its_oxygens_on_Hf": 0.54}}, "Si_O_Si_bridges": 44, "oxygens_on_one_Si": 8, "O_O_bonds": 0}, "structure_from_the_learned_potentials": {"cell_angstrom": [10.5, 10.5, 31.0], "elements": "O O O Si O O O Si Si Si O O O O Si O O O O O O O O O O Si Si O O O Si Si O Si O O Si O O O Si Si Si O Si O O Si O O O O O O O O Si O Si O O Si Si O Si O Si Si O Si O O O Hf O O Hf O O Hf O O O Hf O O Hf Hf Hf O O Hf Hf O O O Hf Hf O O O O O O O Hf O Hf Hf Hf O O O O O O O Hf O O Hf O O Hf O Hf O O O Hf Hf O Hf O O O O O O O O Hf Hf O O Po O O O O O Po O O Po O O O O Po Po O O O O Po Po Po O O Po Po O O O Po Po O O O", "tags": "100111011010110110000010100110101110001000001010011100100010110000110111221221111112122221112211212222122111121212221111221121111111212112222121111111111111111111111111111111111111", "positions_angstrom": [[4.816, 9.33, 11.106], [8.244, 7.063, 5.032], [1.873, 1.411, 6.851], [3.655, 4.234, 12.916], [8.381, 5.427, 20.221], [2.412, 6.353, 9.995], [1.326, 9.439, 7.12], [6.593, 6.282, 10.465], [9.801, 2.592, 9.58], [7.905, 9.722, 8.327], [7.344, 2.48, 12.049], [9.821, 8.393, 6.31], [6.939, 7.712, 11.158], [3.763, 6.38, 17.98], [4.308, 3.884, 6.24], [3.416, 9.844, 14.67], [5.843, 3.112, 9.93], [9.495, 9.501, 8.656], [7.973, 9.884, 5.116], [5.726, 4.216, 5.516], [7.394, 2.097, 5.384], [3.8, 10.243, 7.345], [5.192, 0.752, 16.611], [7.485, 3.846, 7.433], [7.49, 6.013, 9.159], [7.238, 3.66, 5.82], [0.405, 1.994, 6.6], [0.368, 2.916, 10.805], [6.733, 5.035, 11.526], [1.698, 5.361, 7.587], [3.714, 5.666, 10.589], [2.68, 9.256, 7.968], [3.508, 4.103, 10.204], [3.19, 9.425, 11.112], [8.835, 1.43, 10.223], [7.784, 0.582, 7.446], [1.443, 4.853, 6.056], [3.001, 4.612, 5.546], [4.936, 3.328, 12.47], [8.394, 4.509, 5.042], [8.338, 4.94, 8.291], [3.43, 1.327, 7.24], [1.965, 6.646, 8.526], [0.536, 7.417, 8.583], [6.424, 9.26, 10.956], [4.382, 4.26, 7.844], [9.143, 4.065, 9.371], [0.031, 8.687, 7.712], [7.431, 8.528, 7.288], [2.582, 9.598, 9.594], [2.618, 8.061, 11.825], [10.155, 0.253, 16.206], [0.649, 3.451, 5.963], [0.347, 5.81, 5.253], [6.812, 9.719, 9.466], [4.195, 2.248, 6.153], [9.213, 5.822, 5.568], [9.158, 5.789, 7.195], [6.225, 3.461, 11.486], [9.852, 1.128, 5.72], [9.778, 6.305, 17.779], [0.715, 3.911, 12.084], [8.248, 0.815, 5.892], [3.086, 7.684, 7.907], [8.273, 8.459, 5.873], [10.147, 2.132, 7.995], [2.248, 10.363, 13.693], [4.425, 3.305, 9.155], [3.798, 1.894, 8.712], [8.256, 1.15, 11.759], [2.747, 0.098, 12.137], [5.043, 6.327, 9.974], [9.237, 1.003, 23.693], [5.313, 9.84, 24.394], [10.482, 10.145, 21.742], [4.039, 2.697, 25.591], [5.512, 6.16, 24.081], [8.104, 9.457, 21.61], [9.558, 7.952, 23.258], [8.546, 7.317, 21.421], [4.722, 8.438, 16.712], [2.565, 9.726, 21.746], [2.613, 2.648, 21.838], [2.933, 7.723, 25.337], [8.061, 1.597, 17.32], [1.145, 4.373, 23.898], [5.406, 2.627, 24.051], [7.866, 0.96, 25.229], [0.475, 6.369, 23.881], [4.746, 0.601, 19.651], [5.286, 2.377, 21.882], [9.712, 4.138, 21.303], [2.692, 4.376, 25.2], [3.494, 9.678, 25.786], [9.081, 3.854, 23.444], [7.258, 6.888, 22.993], [0.074, 2.571, 24.158], [3.588, 1.012, 21.449], [6.112, 8.108, 24.882], [6.961, 5.948, 25.578], [3.899, 4.28, 23.555], [6.427, 4.346, 23.674], [8.038, 2.897, 21.189], [8.827, 9.481, 25.191], [1.238, 8.318, 24.428], [9.933, 1.801, 17.714], [9.453, 3.554, 18.64], [3.665, 7.88, 21.674], [5.651, 7.519, 18.405], [8.088, 7.582, 24.752], [6.584, 9.459, 18.4], [9.235, 2.63, 25.71], [1.082, 4.848, 20.375], [1.562, 2.706, 25.763], [1.663, 6.131, 25.642], [1.217, 0.714, 24.222], [9.917, 5.898, 22.158], [6.338, 9.542, 20.573], [2.12, 4.988, 16.5], [4.637, 6.039, 21.868], [10.324, 9.81, 23.629], [3.966, 7.75, 23.679], [10.428, 2.361, 21.864], [8.973, 0.947, 21.176], [6.25, 0.017, 25.968], [2.908, 4.668, 21.789], [6.034, 7.503, 14.324], [3.928, 4.263, 20.014], [6.992, 7.642, 20.137], [8.242, 5.098, 18.186], [6.453, 1.015, 18.223], [1.895, 1.625, 17.332], [7.999, 4.274, 25.076], [3.793, 4.563, 14.476], [6.53, 0.899, 23.664], [5.141, 9.524, 22.202], [10.003, 0.635, 19.417], [6.76, 2.712, 25.559], [9.391, 6.006, 25.088], [3.916, 0.901, 23.715], [4.118, 5.988, 25.6], [1.112, 9.547, 20.245], [2.792, 1.096, 25.362], [2.131, 6.373, 22.563], [8.06, 4.819, 16.008], [10.073, 5.305, 15.028], [2.249, 0.721, 19.768], [3.77, 5.687, 12.189], [0.114, 3.088, 16.1], [0.597, 5.434, 11.519], [6.114, 5.456, 18.734], [5.528, 9.592, 15.27], [5.34, 5.624, 16.205], [9.839, 8.009, 15.684], [4.517, 4.349, 18.077], [7.433, 7.063, 17.394], [1.281, 6.474, 14.015], [4.59, 8.374, 19.882], [7.231, 10.329, 11.871], [3.132, 0.003, 18.048], [6.25, 3.891, 20.904], [6.125, 3.003, 18.94], [7.285, 0.789, 20.08], [1.551, 9.165, 18.223], [9.381, 0.94, 12.853], [9.488, 9.901, 14.542], [0.736, 7.363, 12.331], [6.734, 5.643, 14.489], [2.115, 7.708, 20.38], [7.661, 9.521, 15.922], [3.414, 6.357, 15.726], [1.999, 2.717, 15.578], [8.706, 6.191, 13.781], [10.352, 3.85, 13.474], [10.164, 7.822, 19.975], [8.857, 8.494, 17.412], [1.079, 6.478, 19.076], [1.547, 1.216, 14.228], [0.968, 9.303, 13.673], [2.244, 3.526, 12.575]]}, "structure_after_r2SCAN": {"cell_angstrom": [10.5, 10.5, 31.0], "elements": "O O O Si O O O Si Si Si O O O O Si O O O O O O O O O O Si Si O O O Si Si O Si O O Si O O O Si Si Si O Si O O Si O O O O O O O O Si O Si O O Si Si O Si O Si Si O Si O O O Hf O O Hf O O Hf O O O Hf O O Hf Hf Hf O O Hf Hf O O O Hf Hf O O O O O O O Hf O Hf Hf Hf O O O O O O O Hf O O Hf O O Hf O Hf O O O Hf Hf O Hf O O O O O O O O Hf Hf O O Po O O O O O Po O O Po O O O O Po Po O O O O Po Po Po O O Po Po O O O Po Po O O O", "tags": "100111011010110110000010100110101110001000001010011100100010110000110111221221111112122221112211212222122111121212221111221121111111212112222121111111111111111111111111111111111111", "positions_angstrom": [[4.786, 9.319, 11.079], [8.244, 7.063, 5.032], [1.873, 1.411, 6.851], [3.64, 4.125, 12.89], [8.304, 5.248, 20.204], [2.402, 6.318, 9.988], [1.326, 9.439, 7.12], [6.578, 6.277, 10.464], [9.775, 2.566, 9.576], [7.905, 9.722, 8.327], [7.37, 2.491, 12.046], [9.821, 8.393, 6.31], [6.914, 7.713, 11.146], [3.701, 6.22, 17.888], [4.308, 3.884, 6.24], [3.377, 9.753, 14.615], [5.862, 3.104, 9.902], [9.495, 9.501, 8.656], [7.973, 9.884, 5.116], [5.726, 4.216, 5.516], [7.394, 2.097, 5.384], [3.8, 10.243, 7.345], [5.173, 0.619, 16.537], [7.485, 3.846, 7.433], [7.481, 6.007, 9.16], [7.238, 3.66, 5.82], [0.405, 1.994, 6.6], [0.343, 2.849, 10.797], [6.722, 5.023, 11.514], [1.698, 5.361, 7.587], [3.696, 5.641, 10.605], [2.68, 9.256, 7.968], [3.512, 4.081, 10.197], [3.16, 9.384, 11.099], [8.798, 1.404, 10.213], [7.784, 0.582, 7.446], [1.443, 4.853, 6.056], [3.001, 4.612, 5.546], [4.949, 3.269, 12.426], [8.394, 4.509, 5.042], [8.338, 4.94, 8.291], [3.43, 1.327, 7.24], [1.965, 6.646, 8.526], [0.536, 7.417, 8.583], [6.389, 9.258, 10.938], [4.382, 4.26, 7.844], [9.135, 4.052, 9.37], [0.031, 8.687, 7.712], [7.431, 8.528, 7.288], [2.554, 9.591, 9.587], [2.627, 7.998, 11.794], [10.185, 0.128, 16.283], [0.649, 3.451, 5.963], [0.347, 5.81, 5.253], [6.806, 9.71, 9.456], [4.195, 2.248, 6.153], [9.213, 5.822, 5.568], [9.158, 5.789, 7.195], [6.24, 3.442, 11.458], [9.852, 1.128, 5.72], [9.706, 6.176, 17.742], [0.724, 3.834, 12.071], [8.248, 0.815, 5.892], [3.086, 7.684, 7.907], [8.273, 8.459, 5.873], [10.147, 2.132, 7.995], [2.181, 10.248, 13.664], [4.434, 3.299, 9.147], [3.798, 1.894, 8.712], [8.236, 1.124, 11.764], [2.684, 0.046, 12.118], [5.022, 6.314, 9.997], [9.221, 0.818, 23.629], [5.298, 9.655, 24.33], [10.439, 9.948, 21.664], [4.024, 2.512, 25.528], [5.497, 5.975, 24.017], [8.042, 9.293, 21.61], [9.533, 7.772, 23.2], [8.531, 7.155, 21.38], [4.653, 8.31, 16.643], [2.54, 9.535, 21.654], [2.57, 2.453, 21.816], [2.917, 7.538, 25.274], [8.008, 1.426, 17.273], [1.129, 4.188, 23.835], [5.391, 2.442, 23.987], [7.851, 0.775, 25.166], [0.459, 6.184, 23.817], [4.683, 0.422, 19.558], [5.251, 2.22, 21.809], [9.655, 3.955, 21.29], [2.677, 4.191, 25.137], [3.478, 9.492, 25.723], [9.067, 3.682, 23.378], [7.237, 6.684, 22.911], [0.058, 2.386, 24.094], [3.554, 0.85, 21.409], [6.096, 7.923, 24.819], [6.946, 5.763, 25.515], [3.883, 4.095, 23.492], [6.411, 4.161, 23.61], [7.964, 2.738, 21.145], [8.811, 9.296, 25.128], [1.222, 8.133, 24.365], [9.853, 1.68, 17.723], [9.361, 3.442, 18.586], [3.628, 7.689, 21.614], [5.586, 7.376, 18.318], [8.072, 7.397, 24.689], [6.549, 9.31, 18.292], [9.22, 2.445, 25.647], [1.023, 4.644, 20.326], [1.546, 2.521, 25.7], [1.647, 5.946, 25.578], [1.201, 0.529, 24.159], [9.911, 5.74, 22.076], [6.322, 9.36, 20.52], [2.037, 4.838, 16.419], [4.62, 5.823, 21.77], [10.308, 9.625, 23.566], [3.95, 7.565, 23.616], [10.386, 2.175, 21.788], [8.92, 0.772, 21.163], [6.234, -0.168, 25.905], [2.865, 4.474, 21.75], [5.974, 7.346, 14.311], [3.836, 4.082, 19.946], [7.061, 7.518, 19.983], [8.166, 4.99, 18.174], [6.394, 0.883, 18.201], [1.871, 1.692, 17.298], [7.983, 4.089, 25.013], [3.75, 4.39, 14.456], [6.514, 0.714, 23.601], [5.105, 9.342, 22.126], [9.929, 0.469, 19.361], [6.744, 2.528, 25.496], [9.376, 5.821, 25.025], [3.9, 0.716, 23.652], [4.102, 5.803, 25.536], [1.091, 9.379, 20.178], [2.776, 0.911, 25.298], [2.114, 6.21, 22.471], [8.032, 4.687, 15.969], [10.009, 5.238, 15.061], [2.178, 0.62, 19.725], [3.731, 5.609, 12.208], [-0.078, 3.003, 16.045], [0.642, 5.353, 11.504], [6.044, 5.318, 18.705], [5.47, 9.496, 15.245], [5.313, 5.407, 16.161], [9.787, 7.912, 15.66], [4.471, 4.172, 18.073], [7.354, 6.933, 17.244], [1.273, 6.373, 14.01], [4.602, 8.17, 19.833], [7.159, 10.34, 11.859], [3.026, -0.033, 17.985], [6.209, 3.753, 20.895], [6.046, 2.863, 18.878], [7.245, 0.615, 20.027], [1.552, 9.071, 18.136], [9.318, 0.85, 12.87], [9.506, 9.823, 14.616], [0.769, 7.266, 12.336], [6.709, 5.515, 14.472], [2.109, 7.519, 20.254], [7.636, 9.414, 15.827], [3.408, 6.175, 15.708], [1.794, 2.665, 15.486], [8.667, 6.087, 13.769], [10.418, 3.791, 13.498], [10.131, 7.678, 19.901], [8.737, 8.374, 17.394], [1.008, 6.27, 19.066], [1.411, 1.038, 14.248], [0.939, 9.15, 13.608], [2.254, 3.393, 12.513]]}, "run_times": ["melt and quench of 2 cells with the learned potential PET-MAD, 64 runs (180 atoms): 2,282 to 5,614 s each on 4 vCPUs (AMD EPYC, Intel Xeon).", "r²SCAN relaxation, 125 runs (180 atoms): 620 to 2,383 s each on 16 vCPUs (AMD EPYC, Intel Xeon).", "HSE06 single point, 4 runs (180 atoms): 995 to 1,113 s each on 16 vCPUs (AMD EPYC)."]}